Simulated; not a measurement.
{"step": "Ru(dmpd)* + O* → Ru(CH3C(CH2)CHC(CH2)CH2)* + OH*", "abbreviations": {"dmpd": "2,4-dimethylpentadienyl, C7H11"}, "face": "Ru(10-15)", "about": "Part of a network of reactions for the thermal atomic layer deposition of Ru on itself. The slab was cut from the crystal at rev-vdW-DF2's lattice (a = 2.711, c = 4.276 Å), and is 7.2 Å thick, with its lowest 50% of atoms held. It has narrow (0001) terraces, between steps of both close-packed sorts. In rev-vdW-DF2's tests of this slab with Cl, CO and an adatom, a finer k-mesh than the energies' moved an energy of adsorption by up to 0.01 eV (0.6%), a wider cell (where the site was the same) by 0.01 eV (0.6%), and more held layers by 0.13 eV (7.0%), where the percentages are of those energies' mean size.", "method": "Plane-wave PAW DFT in our DFT code. rev-vdW-DF2 made the structures and vibrations, from starts that learned potentials proposed, and r²SCAN+rVV10, optB88-vdW and RPBE are single points on those structures. optB88-vdW is close kin to rev-vdW-DF2, so their agreement shows little, and RPBE has no dispersion, so it binds large fragments too weakly. A star marks what is adsorbed. Each fragment is alone in its cell on a clean face, where a film that grows is crowded and rough. Energies are electronic, with no zero-point energy unless they say so. The slab is Ru80, with its lowest 40 atoms held, in a cell of 1.35 nm² by 25 Å, with a dipole correction. Its k-mesh is 2×2 shifted for structures and 3×3 for energies, which are extrapolated from a Gaussian smearing of 0.2 eV. Each energy had a search for lower electronic states. rev-vdW-DF2's also tested for a magnet, and the other methods have spin only where it found one. Wavenumbers are with the slab held still, so by the reduced mass the stretch of a bond to one of its atoms is too low, by up to about half where that atom is much the lighter. Reactants and products are each at their lowest found, and apart, from runs that aren't among those timed here. Atoms count as bonded within 1.22 times the sum of their covalent radii plus 0.1 Å, and hollows of different stacking aren't told apart.", "search": "The learned potential PET-MAD began 18 scans and 40 guesses with the bonds half made, and refined the lowest, which it also tried at 24 other places. Another learned potential climbed from 32 copies of the lowest tops. DFT tried 4 of the lowest paths, and a lower one may exist. Moves between sites and conformers are taken to be faster than the step. One calculator jumped between all these structures, which is the likely cause of any warning on its trajectory's energy.", "known_errors": ["Against 15 barriers of small molecules on Ru, Rh, Ir and NiAl, derived from measurements (three are those of functionals that match molecular beams, one of them RPBE), the mean absolute error was 0.41 eV (46% of the mean size) in rev-vdW-DF2, 0.50 (55%) in r²SCAN+rVV10, 0.35 (39%) in optB88-vdW and 0.16 (18%) in RPBE. On average rev-vdW-DF2 put the 7 from the gas 0.56 eV (77%) too low, the 5 splittings on the surface 0.29 eV (31%) too low and the 3 recombinations 0.28 eV (22%) too high. In rev-vdW-DF2, 29 differences between them of over 0.2 eV (0.87 on average) were 58% off, and 86% had the right sign. So rev-vdW-DF2 missed our pass mark (0.2 eV and 25%, with differences under 50% off and 85% right in sign). RPBE met it. Trends between faces are barely tested. No measured case had a halogen, a precursor or a large ligand, or was on Mo or a silicide.", "In all 26 whole reactions that were checked against tabulated enthalpies (of metal halides, carbonyls and RuO₄), all four methods put the way from the gaseous precursor to the film too far uphill, by a mean 1.6 to 1.9 eV a molecule (47% to 57% of the mean size). Their spread doesn't show this error, and how it's shared among the steps is unknown.", "A random 162 steps were searched again on PET-MAD alone, about three times as hard and from another seed. In rev-vdW-DF2 its top was over 0.1 eV lower (about 14% of a typical barrier) in 24, and that much higher in 11. Only 10 of the lower ones were converged saddles that lead to the products, and those were at most 0.5 eV lower.", "As a test of the program alone, VASP made r²SCAN+rVV10 single points on the same structures for 1099 steps of smaller fragments without spin. Its barriers differed from our DFT code's by a mean 0.004 eV (0.6% of their mean size), and by at most 0.03."], "outcome": "The top is a saddle that was converged on DFT's forces, with a negative curvature along its mode. DFT relaxations from its two sides gave the structures before and after it. Those could stop at 0.05 eV/Å, so either may be a shelf and no true minimum.", "top_above_the_reactants_eV": {"rev-vdW-DF2": 1.74, "r²SCAN+rVV10": 1.84, "optB88-vdW": 1.79, "RPBE": 1.82, "range": "0.10 eV, 6% of their mean size (0.10 eV without RPBE)"}, "reaction_energy_eV": {"rev-vdW-DF2": 0.2, "r²SCAN+rVV10": 0.16, "optB88-vdW": 0.25, "RPBE": 0.22, "range": "0.09 eV, 43% of their mean size (0.09 eV without RPBE)", "signs": "agree"}, "rates": {"about": "By transition-state theory, at kT/h over the highest in free energy of the top and the two sides, with no tunnelling, diffusion or count of equivalent paths. Where two fragments meet, a constant is per site, and is to be multiplied by both coverages. The adsorbate's atoms vibrate harmonically on a rigid slab, with imaginary modes and those under 50 cm⁻¹ raised to that, which understates the entropy of what is loosely bound.", "°C": [200, 300, 400], "forward": {"rev-vdW-DF2_zero_point_change_to_the_top_eV": -0.16, "rev-vdW-DF2_prefactor_over_the_top_at_300_°C_per_s": "4.1e+12", "log10_rate_constant_per_s": {"rev-vdW-DF2": [-4.3, -1.3, 0.8], "r²SCAN+rVV10": [-5.3, -2.1, 0.1], "optB88-vdW": [-4.8, -1.7, 0.5], "RPBE": [-5.1, -2.0, 0.2], "range": [1.0, 0.8, 0.7], "range_without_RPBE": [1.0, 0.8, 0.7]}}, "backward": {"rev-vdW-DF2_zero_point_change_to_the_top_eV": -0.14, "rev-vdW-DF2_prefactor_over_the_top_at_300_°C_per_s": "2.9e+12", "log10_rate_constant_per_s": {"rev-vdW-DF2": [-2.5, 0.1, 2.0], "r²SCAN+rVV10": [-3.9, -1.0, 1.0], "optB88-vdW": [-2.5, 0.1, 2.0], "RPBE": [-3.1, -0.4, 1.5], "range": [1.4, 1.1, 1.0], "range_without_RPBE": [1.4, 1.1, 1.0]}}}, "in_rev-vdW-DF2": {"apart": {"Ru(dmpd)*": "Ru to 5 Ru; C to 1 Ru (×3); C to 2 Ru", "O*": "O to 2 Ru", "Ru(CH3C(CH2)CHC(CH2)CH2)*": "Ru to 5 Ru; C to 1 Ru (×4)", "OH*": "O to 2 Ru"}, "along_the_path": {"before": {"eV_against_the_top_on_the_structures_mesh": -1.25, "parting_C6–H9_Å": 1.1, "forming_H9–O20_Å": 2.61, "bonded": "Ru to 5 Ru; C to 1 Ru; C to 2 Ru; O to 3 Ru"}, "top": {"eV_against_the_top_on_the_structures_mesh": 0.0, "parting_C6–H9_Å": 1.58, "forming_H9–O20_Å": 1.12, "bonded": "Ru to 5 Ru; C to 1 Ru; C to 2 Ru; O to 3 Ru"}, "after": {"eV_against_the_top_on_the_structures_mesh": -1.15, "parting_C6–H9_Å": 3.3, "forming_H9–O20_Å": 0.97, "bonded": "Ru to 5 Ru; C to 1 Ru (×4); O to 3 Ru"}}, "at_the_top": {"bonds_to_the_slab_Å": {"Ru1–Ru(s)": [2.51, 2.55, 2.62, 2.62, 2.68], "C12–Ru(s)": [2.25], "C13–Ru(s)": [2.24, 2.35], "O20–Ru(s)": [2.09, 2.14, 2.24]}, "own_bonds_Å": {"Ru1–C2": 2.17, "Ru1–C5": 2.32, "C2–C5": 1.44, "C5–C6": 1.42, "Ru1–C10": 2.22, "C5–C10": 1.47, "C10–C12": 1.46, "C12–C13": 1.44, "C12–C16": 1.51}, "bader_charge_e": -0.9, "bader_charges_e": {"Ru1": 0.2, "C2": -0.17, "C5": -0.04, "C6": -0.17, "C10": -0.14, "C12": -0.07, "C13": -0.25, "C16": 0.03, "O20": -1.02}, "work_function_eV": {"clean": 4.87, "with_it": 4.38}, "d_band_centre_of_the_bonded_atoms_when_clean_eV": -1.42, "largest_move_of_a_slab_atom_Å": 0.14, "wavenumbers_cm-1": "919i 73 76 96 141 153 167 169 190 215 229 260 291 301 345 352 386 402 462 487 529 570 588 603 670 687 758 823 866 880 913 949 972 974 987 1007 1037 1111 1176 1227 1257 1292 1350 1363 1379 1387 1424 1428 1430 1475 2748 2902 2978 2991 2998 3000 3012 3048 3089 3097", "structure_Å": "Ru1 0.00 0.00 0.59; C2 -1.03 -0.55 2.42; H3 -0.43 -1.43 2.69; H4 -2.11 -0.71 2.45; C5 -0.51 0.76 2.73; C6 -1.40 1.84 2.98; H7 -2.26 1.56 3.60; H8 -0.98 2.82 3.22; H9 -2.50 2.15 1.90; C10 0.93 0.77 2.46; H11 1.44 -0.12 2.86; C12 1.84 1.87 2.19; C13 1.36 3.14 1.70; H14 0.28 3.31 1.70; H15 1.97 4.02 2.04; C16 3.21 1.80 2.81; H17 3.90 2.52 2.36; H18 3.65 0.79 2.69; H19 3.14 2.01 3.89; O20 -3.35 2.35 1.19; Ru(s) 0.12 -1.36 -1.51; Ru(s) -0.18 1.45 -1.49; Ru(s) -2.25 -0.23 -0.72; Ru(s) 2.29 -1.05 -0.13; Ru(s) 1.98 1.69 -0.05; Ru(s) 1.83 4.37 -0.12; Ru(s) -2.58 2.52 -0.75; Ru(s) -4.77 3.62 0.02; Ru(s) -4.48 0.96 0.01"}}, "run_times": ["a search for a fragment's poses with the learned potential PET-MAD (99 atoms): 1,167 s on 16 vCPUs (Intel Xeon).", "a search for a step's saddles with the learned potential PET-MAD (100 atoms): 1,926 s on 16 vCPUs (AMD EPYC).", "rev-vdW-DF2 search for a saddle and its ends in our DFT code, with the learned potential PET-MAD choosing the steps, 2 runs (100 atoms): 683 to 3,986 s each on 16 vCPUs (AMD EPYC, Intel Xeon).", "rev-vdW-DF2 relaxation of a slab in our DFT code (80 atoms): 45 s on 16 vCPUs (AMD EPYC).", "rev-vdW-DF2 single point on a slab in our DFT code, with a search for lower electronic states, 3 runs (80 to 100 atoms): 31 to 423 s each on 16 vCPUs (AMD EPYC).", "r²SCAN+rVV10 single point on a slab in our DFT code, with a search for lower electronic states, 2 runs (80 to 100 atoms): 170 to 269 s each on 16 vCPUs (AMD EPYC).", "optB88-vdW single point on a slab in our DFT code, with a search for lower electronic states, 2 runs (80 to 100 atoms): 45 to 101 s each on 16 vCPUs (AMD EPYC, Intel Xeon).", "RPBE single point on a slab in our DFT code, with a search for lower electronic states, 2 runs (80 to 100 atoms): 39 to 83 s each on 16 vCPUs (AMD EPYC, Intel Xeon).", "searches for saddles and their ends with a learned potential, and not DFT (100 atoms): 29 s on one shared H100.", "rev-vdW-DF2 force constants of an adsorbate by finite differences in our DFT code, 4 runs (100 atoms): 658 to 854 s each on 16 vCPUs (AMD EPYC)."]}